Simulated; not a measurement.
{"formula": "CeO2", "space_group": "Fm-3m", "property": "the optical frequencies, with the atoms that move in each", "method": {"name": "lattice dynamics at Γ, starting from the crystal as relaxed in optB86b-vdW", "program": "VASP 6.6.1", "run_in": "optB86b-vdW", "as_run": ["VASP calculated the vibrations at Γ from displacements in optB86b-vdW, for the relaxed crystal."], "in_general": "The harmonic frequencies at the zone centre of the primitive cell are calculated in the ground state's own method and magnetic order, for a metal or an insulator. They leave out the longitudinal shift, anharmonicity and the rest of the zone, so they can't show that a crystal is stable. Against 15 or more crystals' measurements, r²SCAN's and HSE06's highest frequency was typically 2 or 3% off, more if soft. Our DFT code gives the force constants, or VASP the forces on displaced atoms, from which our own scripts take them. The scripts impose the crystal's symmetry and the acoustic sum rule, and find the modes."}, "notes": ["VASP calculated the vibrations at Γ from displacements in optB86b-vdW, for the relaxed crystal."], "structure": {"cell": {"a": 5.439}, "sites": [["Ce", "4a", 0, 0, 0], ["O", "8c", 0.25, 0.25, 0.25]], "relaxed_in": "optB86b-vdW", "starting_structure": "a measured one from the Crystallography Open Database"}, "values": {"lowest_optical_vibration_at_Γ_in_cm⁻¹": 275, "highest_vibration_at_Γ_without_the_longitudinal_shift_in_cm⁻¹": 430}, "notes_on_the_results": {"notes": ["Optical vibrations at Γ in cm⁻¹, each with the element that has the largest share of its kinetic energy: 275 (×3, 81% O), 430 (×3, 100% O). In a polar crystal these are the transverse frequencies.", "Each element's frequency in cm⁻¹, if one of its atoms moved in every primitive cell, all in step, with the other atoms held, as a root mean square over sites and directions: Ce 119 and O 351. That leaves out the forces between an atom and its own copies, the nearest 3.8 Å away, so an atom that moved alone could be far faster. The root mean square of all the frequencies at Γ, with the three acoustic ones as zero, is 295 cm⁻¹."]}, "run_times": {"this_calculation": ["VASP, optB86b-vdW forces in one displaced cell for Γ phonons, 2 runs (3 atoms, 7×7×7 k-mesh): 48 to 61 s each on 16 vCPUs (AMD EPYC)."]}}